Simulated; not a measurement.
{"formula": "Na3AgF6", "space_group": "P2_1/c", "property": "magnetic ordering temperature, exchange couplings and magnons", "method": {"name": "r²SCAN fit to collinear orders' energies, with a classical Monte Carlo", "program": "The DFT code and UppASD 6.0.2", "known_error": "Our tests had too few crystals with such spins to give its error."}, "notes": ["The couplings are from the energies of collinear orders, with the relaxed crystal held. 17 runs were made, in cells of up to 40 atoms. The k-meshes have 16 to 36 points.", "The Curie–Weiss temperature is much rougher than an ordering temperature, and can have the wrong sign where couplings compete.", "A coupling's neighbours are the number of such pairs that an atom of its first site has, on average.", "With the same couplings, quantum spins S would have mean-field and Curie–Weiss temperatures (S + 1)/S times as large as these classical ones.", "The remaining notes are on the crystal's structure and ground state.", "r²SCAN can choose the wrong magnetic order, or give one to a crystal that really has none."], "caution": "The crystal's structure or ground state is in some doubt; see the notes after the results.", "values": {"curie_temperature_K": 5.2, "mean_field_temperature_K": 7.0, "curie_weiss_temperature_K": 7.0, "model_keeps_the_order": true, "magnon_bandwidth_meV": 3.5, "spin_wave_stiffness_meV_Å2": 8.3, "exchange_stiffness_pJ_per_m": 0.05, "mean_spins_with_what_they_induce_μB": {"Ag": 2.0}, "chief_couplings": [{"pair": "Ag–Ag", "distance_Å": 5.56, "neighbours": 2, "J_meV": 0.13}, {"pair": "Ag–Ag", "distance_Å": 5.66, "neighbours": 4, "J_meV": 0.21}, {"pair": "Ag–Ag", "distance_Å": 5.75, "neighbours": 4, "J_meV": 0.23}, {"pair": "Ag–Ag", "distance_Å": 5.85, "neighbours": 2, "J_meV": -0.11}, {"pair": "Ag–Ag", "distance_Å": 8.06, "neighbours": 2, "J_meV": -0.01}, {"pair": "Ag–Ag", "distance_Å": 8.06, "neighbours": 2, "J_meV": 0.01}]}, "structure": {"cell": {"a": 5.559, "b": 5.849, "c": 9.681, "beta": 123.71}, "sites": [["Na", "2a", 0, 0, 0], ["Na", "4e", 0.2177, 0.0652, 0.7391], ["Ag", "2d", 0.5, 0, 0.5], ["F", "4e", 0.1373, 0.1822, 0.4418], ["F", "4e", 0.2397, 0.7098, 0.4168], ["F", "4e", 0.3985, 0.0719, 0.2628]], "relaxed_in": "r²SCAN", "starting_structure": "a calculated one from the Alexandria database"}, "ground_state": {"method": "r²SCAN", "program": "dft", "energy_above_hull_meV_per_atom": 23, "magnetic_order": "ferromagnetic"}, "notes_on_the_results": {"notes": ["They are fitted to E = −Σ J e·e over pairs of unit vectors, so a positive J favours parallel spins. There are 6 couplings, out to 8.1 Å, which take in those of longer bonds. The fit has no separate term for one bond within that reach, at 8.07 Å, so its coupling is either missing or taken in by others. The fit misses the energies by 0.00 meV per spin, where those energies span 1.8 meV per spin. Divalent silver is like divalent copper, for which KCuF₃ came out over four times too warm, and it has hardly been tested here.", "All of one atom's couplings add up to: Ag +1.81 meV.", "In the model this order is stable against every small turn, so no spiral, canting or other order lies lower.", "The magnons are from linear spin-wave theory without anisotropy. Their stiffness is the geometric mean of three principal values that run from 3.6 to 15 meV Å².", "The remaining notes are on the crystal's structure and ground state.", "Without a U, the gap in r²SCAN of a compound with moments on an open d shell can be several times too narrow."]}, "run_times": {"this_property": ["r²SCAN single point, 16 runs (spin-polarised): from 8 s to 25 s (both of those: 40 atoms, 16 k-points) on 16 vCPUs, summing to 4.4 min.", "r²SCAN single point (20 atoms, 36 k-points, spin-polarised): 15 s on 4 vCPUs (Intel Xeon).", "UppASD, classical Heisenberg Monte Carlo temperature scan with the model's ground state and spin waves (2 spins and 16 couplings per cell, supercells of some thousands of spins): 22 s on 16 vCPUs (Intel Xeon).", "Together these used 77 vCPU-minutes."]}}